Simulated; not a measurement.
{"formula": "Yb2Ge2O7", "space_group": "Fd-3m", "property": "surface energy and band edges", "of": {"face": "(3 1 1)", "terminations": ["O, with half a plane of O at 0.88 Å, 2 Yb (out of Yb3Ge) at 1.11 Å, 2 O at 1.34 Å, O at 1.90 Å, half a plane of O at 2.08 Å and O at 2.22 Å beneath it as cut", "half a plane of O, with YbGe (out of Yb3Ge) at 0.97 Å, half a plane of O at 1.20 Å, O at 1.76 Å, 2 O at 1.94 Å and YbGe3O2 at 2.45 Å beneath it as cut"]}, "method": {"name": "r²SCAN on a slab", "program": "dft"}, "notes": ["The cut isn't flat, but goes round some atoms.", "The cut breaks 17.5 Yb–O (2.13 to 2.43 Å) and 8.7 Ge–O (1.90 Å) bonds per nm², for the two new faces together.", "The slab's two sides differ, so its energy and stress are their means, and any pair of numbers is in the order of the terminations.", "The slab is bare and stoichiometric. A learned potential (PET-OMat) chose its cut.", "The values leave out spin–orbit coupling.", "The remaining notes are on the crystal's structure and ground state.", "r²SCAN binds trivalent Yb too weakly, by about 0.6 eV for each Yb atom beyond its usual error, and divalent YbCl₂ by 0.4, in our tests against measurement. It also puts Yb's filled 4f levels too high, which narrows the gap of a compound of divalent Yb or closes it.", "Beside the open 4f shell of trivalent Ce, Eu or Yb, the gap in r²SCAN usually opens at the 4f levels, and was 4 to 8 times too narrow in our tests on five oxides.", "With spin–orbit coupling a gap in r²SCAN is usually too narrow, so it needn't be nearer the real one than the gap without.", "r²SCAN can choose the wrong magnetic order, or give one to a crystal that really has none."], "caution": "Some of these results are doubtful; see the notes after them.", "values": {"mean_surface_energy_J_per_m2": null, "ionisation_energy_eV": null, "electron_affinity_eV": null}, "structure": {"origin_choice": 2, "cell": {"a": 9.83}, "sites": [["Yb", "16c", 0, 0, 0], ["Ge", "16d", 0.5, 0.5, 0.5], ["O", "8a", 0.125, 0.125, 0.125], ["O", "48f", 0.4222, 0.125, 0.125]], "relaxed_in": "r²SCAN", "starting_structure": "a measured one from the Crystallography Open Database", "slab": {"atoms": 132, "thickness_A": 17.8, "surface_cell": {"a": 6.95, "b": 12.04, "gamma": 106.8}}}, "ground_state": {"method": "r²SCAN", "program": "dft", "energy_above_hull_meV_per_atom": 0, "magnetic_order": "ferromagnetic", "kind_of_order_is_decided_in_this_method": false}, "notes_on_the_results": {"notes": ["As cut, the slab has an electric field inside, from a polar cut or from charge that passes between its sides, and it wasn't relaxed. Another termination of this face needn't have one. Such a field tilts a slab's levels, and makes its energy depend on its thickness. So its figures are unreliable, and none is given as a value.", "The remaining notes are on the crystal's structure and ground state.", "The magnetic order is undecided, since the lowest states are too close to rank with confidence.", "The gap depends on the order: in r²SCAN and on the same k-points, another state, with opposed spins and no net moment, has a gap that is 0.08 eV wider."], "on_the_method": {"known_error": "None applies, since it gives no value."}}, "run_times": {"this_property": ["The learned potential PET-OMat, first guess at the structure, which DFT may not use (22 atoms): 8 s on 4 vCPUs (Intel Xeon).", "The learned potential PET-OMat, screening and relaxations of candidate slabs, 5 runs: from 2.5 min (at most 96 atoms, 1 face) to 6.3 min (at most 96 atoms, 4 faces) on 16 vCPUs (AMD EPYC), summing to 20 min.", "r²SCAN single point, 18 runs (spin-polarised): from 36 s (66 atoms, 6 k-points, cell with vacuum) to 53 min (176 atoms, 10 k-points, cell with vacuum) on 16 vCPUs, summing to 2.8 h.", "r²SCAN single point, 4 runs (22 atoms, spin-polarised): from 82 s (150 k-points) to 3.0 min (180 k-points) on 4 vCPUs (Intel Xeon), summing to 7.4 min.", "r²SCAN single point, 6 runs (spin-polarised, cell with vacuum): from 15 min to 57 min (both of those: 176 atoms, 32 k-points) on 32 vCPUs, summing to 3.3 h.", "r²SCAN relaxation in a fixed cell, 6 runs (spin-polarised, cell with vacuum): from 2.1 min (66 atoms, 12 k-points, 7 steps) to 14 min (110 atoms, 18 k-points, 5 steps) on 16 vCPUs, summing to 47 min.", "r²SCAN relaxation in a fixed cell, 2 runs (18 k-points, spin-polarised, cell with vacuum): 21 min (132 atoms, 8 steps) and 36 min (176 atoms, 7 steps) on 32 vCPUs (Intel Xeon).", "r²SCAN single point with band energies, 2 runs (spin-polarised, cell with vacuum): 38 min (176 atoms, 32 k-points, bands at 15 k-points) and 48 min (132 atoms, 40 k-points, bands at 17 k-points) on 32 vCPUs (Intel Xeon).", "r²SCAN single point with band energies, 2 runs (22 atoms, bands at 1 k-point, spin-polarised): 13 s (3×3×3 k-mesh) and 21 s (5×5×5 k-mesh) on 4 vCPUs (Intel Xeon).", "r²SCAN single point with band energies (110 atoms, 15 k-points, bands at 14 k-points, spin-polarised, cell with vacuum): 4.5 min on 16 vCPUs (AMD EPYC).", "HSE06 single point (22 atoms, 3×3×3 k-mesh, spin-polarised): 50 s on 16 vCPUs (AMD EPYC).", "HSE06 single point with band energies (22 atoms, 3×3×3 k-mesh, bands at 1 k-point, spin-polarised): 1.9 min on 16 vCPUs (AMD EPYC).", "HSE06 single point, with its SCF unconverged, 4 runs (spin-polarised, cell with vacuum): from 22 min (66 atoms, 6 k-points) to 2.9 h (110 atoms, 9 k-points) on 32 vCPUs (Intel Xeon), summing to 6.3 h.", "Together these used 450 vCPU-hours.", "These runs were for 7 cuts of its faces together."]}}